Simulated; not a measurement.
{"formula": "BaSrSiO4", "space_group": "P2_1/m", "property": "relaxed structure and formation energy", "method": {"name": "r²SCAN", "program": "dft", "known_error": "On oxides and halides in our tests, it missed measured formation enthalpies by 0.07 eV per atom and volumes by 1% on average. Its competing phases and elements may have used any of our builds. Put on one zero, their energies agreed within 0.13 meV per atom in nine of ten, but about one magnetic run in fifty ended in another state."}, "notes": ["A learned potential took the relaxation's first steps, and DFT finished it. No distortion of lower symmetry was looked for, except any that an order of spins or orbitals brings, so the crystal may be unstable against one.", "The hull is built from a list of measured and predicted phases of these elements, in the same method. Most of those were relaxed by a learned potential and then loosely by DFT, which in a few left the potential's cell as it was.", "A label such as O1 counts that element's sites, in the structure's order.", "The formation energy is relative to bcc Ba, fcc Sr (ferromagnetic in r²SCAN, unlike the real metal; the moments lower that metal by about 8 meV per Sr atom), diamond Si and O₂ molecules.", "The gap in r²SCAN is typically 20 to 30% too narrow, by our tests."], "structure": {"cell": {"a": 5.589, "b": 5.797, "c": 7.3, "beta": 109.53}, "sites": [["Ba", "2e", 0.1864, 0.25, 0.4212], ["Sr", "2e", 0.3058, 0.25, 0.974], ["Si", "2e", 0.7273, 0.25, 0.8012], ["O", "2e", 0.8802, 0.25, 0.0357], ["O", "2e", 0.9228, 0.25, 0.6768], ["O", "4f", 0.4606, 0.5249, 0.2514]], "relaxed_in": "r²SCAN", "before_relaxation": {"source": "a calculated one, made by putting other elements into a structure from the Materials Project or the Crystallography Open Database and relaxing it with the learned potential PET-OMat", "space_group": "P2_1/m", "cell": {"a": 5.777, "b": 5.874, "c": 7.289, "beta": 108.7}, "sites": [["Ba", "2e", 0.201, 0.25, 0.4255], ["Sr", "2e", 0.299, 0.25, 0.9663], ["Si", "2e", 0.7371, 0.25, 0.8082], ["O", "2e", 0.8944, 0.25, 0.0414], ["O", "2e", 0.922, 0.25, 0.6743], ["O", "4f", 0.4491, 0.5269, 0.2428]]}}, "values": {"formation_energy_eV_per_atom": -3.228, "energy_above_hull_meV_per_atom": 67, "cohesive_energy_eV_per_atom": 6.07, "band_gap_eV": 5.38, "gap_is_direct": true, "least_direct_gap_eV": 5.38, "density_g_per_cm3": 4.72, "volume_Å3_per_atom": 15.92, "magnetic_order": "none", "dimensions_of_bonding": 3, "is_polar": false, "nearest_neighbours_Å": {"Si–O": 1.64, "Sr–O": 2.49, "Ba–O": 2.74}, "neighbours": {"Ba": "8 O at 2.74 to 3.00 Å", "Sr": "9 O at 2.49 to 3.09 Å and 2 Si at 3.02 and 3.05 Å", "Si": "4 O at 1.64 Å [SiO₄ tetrahedron]", "O1": "1 Si at 1.64 Å, 4 Sr (1 at 2.56, 2 at 3.07 and 1 at 3.09 Å) and 1 Ba at 2.76 Å", "O2": "1 Si at 1.64 Å, 1 Sr at 2.49 Å and 3 Ba (1 at 2.74 and 2 at 3.00 Å)", "O3": "1 Si at 1.64 Å, 2 Sr at 2.49 and 2.75 Å and 2 Ba at 2.77 and 2.86 Å"}, "shortest_distances_of_other_pairs_Å": {"Ba–Si": 3.35, "Ba–Sr": 3.54, "Sr–Sr": 3.56, "Ba–Ba": 3.96}, "lowest_mixture_of_other_formulas": [{"formula": "Ba2SiO4", "space_group": "Pnma", "share_of_atoms": 0.5, "formation_energy_eV_per_atom": -3.263, "structure_is_from": "the Materials Project"}, {"formula": "Sr2SiO4", "space_group": "P2_1/c", "share_of_atoms": 0.5, "formation_energy_eV_per_atom": -3.296, "structure_is_from": "the Materials Project"}], "energy_above_that_mixture_meV_per_atom": 52}, "notes_on_the_results": {"notes": ["Through its 8 O, Ba shares faces with 2 Sr, edges with 4 Ba, 2 Sr and 3 Si, and corners with 2 Ba, 5 Sr and 2 Si. Through its 9 O, Sr shares faces with 2 Ba, 2 Sr and 1 Si, edges with 2 Ba, 2 Sr and 3 Si, and corners with 5 Ba and 4 Sr. Through its 4 O, Si shares a face with 1 Sr, edges with 3 Ba and 3 Sr, and corners with 2 Ba.", "The crystal lies 67 meV per atom above another structure of this formula, one built by analogy with a form of SrPbSiO₄, in space group P2_12_12_1. That structure has a formation energy of −3.295 eV per atom and 14.8 Å³ per atom, and is listed with 28 atoms in its primitive cell. On its own mesh of k-points, that structure's gap is 5.7 eV in r²SCAN.", "No moments survive from a start with parallel spins.", "The band gap is direct, at Γ. The valence bands are as high at a point near k = (0.22, 0, −0.27), to within 0.01 eV. Here k is in the reciprocal axes of the conventional cell."]}, "run_times": {"relaxation_and_ground_state": ["The learned potential PET-MAD, first guess at the structure, which DFT may not use (14 atoms): 11 s on 4 vCPUs (Intel Xeon).", "r²SCAN single point, 2 runs (14 atoms): 24 s (48 k-points, spin-polarised) and 32 s (160 k-points) on 4 vCPUs (Intel Xeon Platinum 8375C).", "r²SCAN relaxation (14 atoms, 48 k-points, 6 steps): 6 s on 16 vCPUs (AMD EPYC).", "r²SCAN single point with band energies (14 atoms, 48 k-points, bands at 102 k-points): 10 s on 16 vCPUs (AMD EPYC).", "r²SCAN single point with band energies (14 atoms, 48 k-points, bands at 16 k-points): 8 s on 4 vCPUs (AMD EPYC 9R45).", "Together these used 9.3 vCPU-minutes."]}}